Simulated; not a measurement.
{"formula": "KAu(SO4)2", "space_group": "C2/c", "property": "electric field gradients and quadrupole couplings", "method": {"name": "r²SCAN", "program": "dft", "known_error": "These runs use's own PAW data, which differ from the ground state's."}, "notes": ["The gradients are for atoms at rest. Vzz is the tensor's principal value of largest size. A coupling is the size of eQVzz/h, for the isotope's tabulated quadrupole moment Q (Stone, IAEA, INDC(NDS)-0833, 2021). A site's number counts its element's sites in the structure's order.", "Spin–orbit coupling is left out, which can move the gradients at and beside Au. In our tests it moved some heavy elements' by next to nothing, and Bi's in Bi₂Se₃ by over half.", "The remaining notes are on the crystal's structure and ground state.", "In our tests on compounds of Rh, Ir, Pd, Pt or Au with oxygen or a halogen, the gap in r²SCAN was typically 30 to 50% narrower than HSE06's, which may itself be too wide."], "caution": "Some of these results are doubtful; see the notes after them.", "structure": {"cell": {"a": 11.157, "b": 7.267, "c": 9.462, "beta": 118.41}, "sites": [["K", "4e", 0, 0.4759, 0.25], ["Au", "4a", 0, 0, 0], ["S", "8f", 0.199, 0.0174, 0.861], ["O", "8f", 0.1142, 0.112, 0.2171], ["O", "8f", 0.1479, 0.2017, 0.8207], ["O", "8f", 0.1581, 0.4881, 0.5844], ["O", "8f", 0.1731, 0.064, 0.495]], "relaxed_in": "r²SCAN", "starting_structure": "a measured one from the Crystallography Open Database"}, "values": {"sites": {"K": {"Vzz_1e21_V_per_m2": -0.68, "asymmetry": 0.3, "isotope": "39K", "quadrupole_coupling_size_MHz": 0.997, "highest_NQR_line_MHz": 0.506}, "Au": {"Vzz_1e21_V_per_m2": 5.27, "asymmetry": 0.33, "Vzz_axis": "at 54° to its shortest bond (to O)", "isotope": "197Au", "quadrupole_coupling_size_MHz": 69.7, "highest_NQR_line_MHz": 35.5}, "S": {"Vzz_1e21_V_per_m2": -5.9, "asymmetry": 0.57, "isotope": "33S", "quadrupole_coupling_size_MHz": 9.9, "highest_NQR_line_MHz": 5.21}, "O1": {"Vzz_1e21_V_per_m2": 15.4, "asymmetry": 0.93, "isotope": "17O", "quadrupole_coupling_size_MHz": 9.53, "highest_NQR_line_MHz": 2.55}, "O2": {"Vzz_1e21_V_per_m2": 11.9, "asymmetry": 0.13, "isotope": "17O", "quadrupole_coupling_size_MHz": 7.34, "highest_NQR_line_MHz": 2.19}, "O3": {"Vzz_1e21_V_per_m2": 12.0, "asymmetry": 0.17, "isotope": "17O", "quadrupole_coupling_size_MHz": 7.41, "highest_NQR_line_MHz": 2.21}, "O4": {"Vzz_1e21_V_per_m2": 14.6, "asymmetry": 0.91, "isotope": "17O", "quadrupole_coupling_size_MHz": 9.05, "highest_NQR_line_MHz": 2.43}}}, "ground_state": {"method": "r²SCAN", "program": "dft", "energy_above_hull_meV_per_atom": 0, "magnetic_order": "none"}, "notes_on_the_results": {"notes": ["By Löwdin's projections in the DFT code, Au's d orbitals hold 8.99 electrons, and dxy + dx²−y² − (dxz + dyz)/2 − dz² is −0.32, with z along the axis of Vzz. These counts move charge from anions to cations, so they compare only between sites with like neighbours, and to about 0.03 electron. A positive imbalance makes Vzz more positive, but uneven p orbitals, which aren't counted, often outweigh it.", "The gradient at Au is less sure than the known error says. Those of linear gold(I) were 11 to 38% too small, and those of square-planar gold(III) up to 1.9 mm/s off, most of all where the measured one is near zero.", "Where the asymmetry is near 1, Vzz's sign and axis say little."]}, "run_times": {"this_property": ["r²SCAN single point with electric field gradients (24 atoms, 128 k-points): 32 s on 4 vCPUs (Intel Xeon).", "r²SCAN single point (24 atoms, 128 k-points): 13 s on 16 vCPUs (AMD EPYC).", "Together these used 5.6 vCPU-minutes."]}}